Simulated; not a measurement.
{"formula": "Sc2VRu5B2", "space_group": "P4/mbm", "property": "plasma frequency and Fermi velocity", "method": {"name": "r²SCAN", "program": "The DFT code and BoltzTraP2 26.3.1", "known_error": "In our tests on 28 metals, its plasma frequencies missed the measured ones by 13% in the median and were mostly too high, most of all in the magnets Fe and FeSn, at 1.7 and 2.6 times the measured."}, "notes": ["BoltzTraP2 interpolated the bands from 220 irreducible k-points. The sums over the Fermi surface are at 300 K, without spin–orbit coupling. The plasma frequency is Drude's, unscreened. All electrons are taken to have one mean free path λ, which isn't calculated. Correlations that make electrons heavier are left out."], "structure": {"cell": {"a": 9.302, "c": 3.001}, "sites": [["Sc", "4g", 0.1741, 0.6741, 0], ["V", "2a", 0, 0, 0], ["Ru", "2c", 0, 0.5, 0.5], ["Ru", "8j", 0.071, 0.2115, 0.5], ["B", "4g", 0.3763, 0.8763, 0]], "relaxed_in": "r²SCAN", "starting_structure": "a calculated one from the Alexandria database"}, "values": {"plasma_frequency_eV": 3.8, "rms_fermi_velocity_1e5_m_per_s": 3.4, "resistivity_times_mean_free_path_1e-16_ohm_m2": 12.9, "lowest_plasma_frequency_eV": 2.65, "highest_plasma_frequency_eV": 5.41, "resistivity_times_mean_free_path_along_best_axis_1e-16_ohm_m2": 6.84, "resistivity_times_mean_free_path_along_worst_axis_1e-16_ohm_m2": 23.0}, "ground_state": {"method": "r²SCAN", "program": "dft", "energy_above_hull_meV_per_atom": 0, "magnetic_order": "none"}, "notes_on_the_results": {"notes": ["The plasma frequency is 2.65 eV in the ab plane and 5.41 along c, with a root mean square of 3.80. On their own k-mesh, these sums have 0.62 states per eV and atom at the Fermi level.", "The resistivity times λ is 23.0 × 10⁻¹⁶ Ω m² in the ab plane and 6.84 along c, with a harmonic mean of 12.9."]}, "run_times": {"this_property": ["r²SCAN single point with band energies, 5 runs (20 atoms, 162 k-points): from 9 s (bands at 45 k-points) to 37 s (bands at 320 k-points) on 16 vCPUs (AMD EPYC), summing to 2.0 min.", "BoltzTraP2, band interpolation and Boltzmann transport, 3 runs (20 atoms): from 3 s (11 bands, 45 irreducible k-points) to 5 s (12 bands, 220 irreducible k-points) on 4 vCPUs (AMD EPYC), summing to 12 s.", "Together these used 32 vCPU-minutes."]}}